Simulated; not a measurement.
{"formula": "Ca4Bi2O", "space_group": "P2_1/m", "property": "band gap", "method": {"name": "HSE06, without phonons or spin–orbit coupling, but for the values that name the coupling", "program": "dft", "known_error": "In our tests on 56 compounds of Tl, Pb or Bi, HSE06 without spin–orbit coupling missed the measured gap by 0.5 eV on average, and was usually too wide."}, "notes": ["The change that spin–orbit coupling makes to the gap is from HSE06 made self-consistent with it.", "The gap with the coupling is the one to compare with measurement.", "In our tests on 16 gaps under 4 eV, HSE06 with the coupling was 0.2 eV narrower than measured on average, and it can be 1 eV narrower in an ionic crystal.", "The remaining notes are on the crystal's structure and ground state.", "The ground state's two gaps alone don't show whether spin–orbit coupling has inverted the bands."], "caution": "Some of these results are doubtful; see the notes after them.", "values": {"band_gap_eV": 0.57, "gap_type": "direct", "valence_top_at": "Γ", "conduction_bottom_at": "Γ", "least_direct_gap_eV": 0.57, "band_gap_with_spin_orbit_eV": 0.12, "least_direct_gap_with_spin_orbit_eV": 0.12}, "structure": {"cell": {"a": 6.588, "b": 6.947, "c": 9.338, "beta": 110.27}, "sites": [["Ca", "2e", 0.1778, 0.25, 0.0405], ["Ca", "2e", 0.7329, 0.25, 0.6579], ["Ca", "4f", 0.2408, 0.0109, 0.73], ["Bi", "2e", 0.2287, 0.25, 0.4146], ["Bi", "2e", 0.6628, 0.25, 0.9703], ["O", "2e", 0.0762, 0.25, 0.7874]], "relaxed_in": "r²SCAN+rVV10", "starting_structure": "a calculated one from the Alexandria database"}, "ground_state": {"method": "r²SCAN+rVV10", "program": "dft", "energy_above_hull_meV_per_atom": 96, "band_gap_eV": 0.52, "band_gap_with_spin_orbit_eV": 0.15, "magnetic_order": "none"}, "notes_on_the_results": {"notes": ["In so narrow a gap the coupling may have inverted the bands, which this calculation doesn't check.", "The remaining notes are on the crystal's structure and ground state.", "The crystal lies 96 meV per atom above another structure of this formula, one from the Materials Project in space group I4/mmm."]}, "run_times": {"this_property": ["HSE06 single point with band energies (14 atoms, 36 k-points, bands at 1 k-point): 27 s on 32 vCPUs (AMD EPYC).", "HSE06 single point with band energies, 2 runs (14 atoms): 20 s (12 k-points, bands at 3 k-points) and 36 s (24 k-points, bands at 2 k-points) on 16 vCPUs (AMD EPYC).", "HSE06+SOC single point (14 atoms, 24 k-points): 6.3 min on 16 vCPUs (Intel Xeon).", "HSE06+SOC single point with band energies (14 atoms, 24 k-points, bands at 5 k-points): 2.7 min on 32 vCPUs (AMD EPYC).", "Together these used 3.6 vCPU-hours."]}}